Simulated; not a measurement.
{"formula": "Li3Ce2ZrSe6", "space_group": "C2/m", "property": "effective masses", "method": {"name": "r²SCAN without spin–orbit coupling or phonons, as the bare bands' conductivity masses, averaged over each edge's carriers at 300 K", "program": "The DFT code and BoltzTraP2 26.3.1", "known_error": "Our tests don't cover masses that fail their checks, or that are from a gap under 0.1 eV."}, "notes": ["Carrier masses, by BoltzTraP2 on the DFT code's bands in r²SCAN without spin–orbit coupling, whose gap is 0.07 eV. They are averaged over the carriers in all of a band edge's valleys at 300 K, with one relaxation time. The figures in these notes are only a guide, and aren't given as values.", "The remaining notes are on the crystal's structure and ground state.", "r²SCAN leaves the 4f electron of trivalent Ce at the Fermi level, which can make an insulator a metal. A partly filled 4f shell has several states in r²SCAN, and a calculation can end in one that is up to 0.1 eV per atom above the lowest.", "Beside the open 4f shell of trivalent Ce, Eu or Yb, the gap in r²SCAN usually opens at the 4f levels, and was 4 to 8 times too narrow in our tests on five oxides.", "r²SCAN can choose the wrong magnetic order, or give one to a crystal that really has none."], "caution": "Some of these results are doubtful; see the notes after them.", "structure": {"cell": {"a": 7.197, "b": 12.233, "c": 6.909, "beta": 109.32}, "sites": [["Li", "2a", 0, 0, 0], ["Li", "4g", 0, 0.3468, 0], ["Ce", "4h", 0, 0.173, 0.5], ["Zr", "2d", 0, 0.5, 0.5], ["Se", "4i", 0.2694, 0, 0.7453], ["Se", "8j", 0.2452, 0.345, 0.7593]], "relaxed_in": "r²SCAN", "starting_structure": "a calculated one from the Alexandria database"}, "values": {"electron_mass_mₑ": null, "hole_mass_mₑ": null}, "ground_state": {"method": "r²SCAN", "program": "dft", "energy_above_hull_meV_per_atom": 40, "magnetic_order": "antiferromagnetic", "kind_of_order_is_decided_in_this_method": false}, "notes_on_the_results": {"notes": ["Electrons: 0.56 mₑ at 8° from [10−1], 0.89 at 5° from [101] and 0.92 along b, with a harmonic mean of 0.75. Their density-of-states mass, with all bands and valleys, is 1.31 mₑ. At the edge's own wavevector, the next band of its spin lies 0.46 eV higher. Among the states within 0.1 eV of the edge, that vertical distance falls to about 0.26 eV.", "Holes: 2.35 mₑ along b, 3.58 at 16° from [101] and 26.7 at 14° from [10−1], with a harmonic mean of 4.04. Their density-of-states mass, with all bands and valleys, is 9.29 mₑ. At the edge's own wavevector, the next band of its spin lies 0.35 eV lower. Among the states within 0.1 eV of the edge, that vertical distance falls to about 0.24 eV.", "The magnetic cell is twice as large as the crystal's primitive cell. That folds the bands, so the next band can be the same one, brought from another wavevector.", "With a gap under 0.1 eV the masses are unsure, since a slight error in the levels could close it, or change a light mass greatly.", "The remaining notes are on the crystal's structure and ground state.", "The magnetic order is undecided, since the lowest states are too close to rank with confidence."]}, "run_times": {"this_property": ["r²SCAN single point with band energies, 7 runs (24 atoms, 144 k-points, spin-polarised): from 2.9 min (bands at 1 k-point) to 19 min (bands at 248 k-points) on 16 vCPUs (Intel Xeon), summing to 56 min.", "BoltzTraP2, band interpolation and Boltzmann transport (24 atoms, 14 bands, 595 irreducible k-points): 23 s on 4 vCPUs (AMD EPYC).", "Together these used 15 vCPU-hours."]}}